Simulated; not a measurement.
{"formula": "AgMn2Se4", "space_group": "Fd-3m", "property": "magnetic ground state among collinear orders", "method": {"name": "r²SCAN", "program": "dft", "known_error": "On metals of V to Ni other than oxides and halides in our tests, it told rightly whether a magnet has a net moment or is an antiferromagnet in 82 of 96, made strong magnets' net moments 14% too large on average, and gave moments to 13 of 22 that have no magnetic order. Its competing phases and elements may have used any of our builds. Put on one zero, their energies agreed within 0.13 meV per atom in nine of ten, but about one magnetic run in fifty ended in another state."}, "notes": ["The moments are spins alone, and a site's is that within a sphere whose radius is about 0.4 of its atom's shortest bond.", "The polarisation is averaged over about 0.1 eV.", "Without a U, r²SCAN can turn an insulating sulfide or selenide with moments into a metal, as r²SCAN did GaV₄S₈ in our tests, though most such metals had no gap in HSE06 either.", "r²SCAN can give a metal moments that are too large, or that the real one lacks, and can choose the wrong order."], "caution": "Some of these results are doubtful; see the notes after them.", "structure": {"origin_choice": 2, "cell": {"a": 10.754}, "sites": [["Ag", "8a", 0.125, 0.125, 0.125], ["Mn", "16d", 0.5, 0.5, 0.5], ["Se", "32e", 0.2629, 0.2629, 0.2629]], "relaxed_in": "r²SCAN", "starting_structure": "a calculated one, made by putting other elements into a structure from the Materials Project or the Crystallography Open Database and relaxing it with the learned potential PET-OMat"}, "values": {"magnetic_order": "ferromagnetic", "kind_of_order_is_decided_in_this_method": true, "net_moment_μB_per_formula_unit": 7.0, "magnetisation_T": 0.52, "site_moments_μB": {"Ag": -0.08, "Mn": 3.75, "Se": -0.17}, "spin_polarisation_at_fermi_level_percent": 100, "whole_band_gap_of_the_insulating_spin_eV": 0.9, "list_of_orders": [{"order": "parallel spins", "energy_meV_per_magnetic_atom": 0}, {"order": "spins opposed in 2/3 of the Mn–Mn pairs at 3.80 Å and 2/3 at 6.59 Å", "energy_meV_per_magnetic_atom": 70}, {"order": "spins opposed in 1/4 of the Mn–Mn pairs at 3.80 Å and half at 6.59 Å", "energy_meV_per_magnetic_atom": 84}, {"order": "spins opposed in 1/3 of the Mn–Mn pairs at 3.80 Å and 2/3 at 6.59 Å", "energy_meV_per_magnetic_atom": 97}]}, "ground_state": {"method": "r²SCAN", "program": "dft", "energy_above_hull_meV_per_atom": 0}, "notes_on_the_results": {"notes": ["By their coarse meshes of k-points, the list's energies can be several meV off.", "This is the lowest state found from five collinear starts. The list's distances and energies, per Mn, are from rougher runs with fewer k-points, on the structure relaxed from parallel spins. With the two compared states relaxed and with the full k-points, the best other state lies 65 meV per Mn higher. The list leaves out further states, from +126 up.", "The Mn ions lie on a symmetry axis and, by a rough count from the net moment, may have their d level partly filled, and no run started from a Jahn–Teller distortion that alternates from ion to ion. So r²SCAN could have missed a gap that needs such a distortion, or an order of the orbitals or charges.", "It is a half-metal, with its gap in the minority spin."]}}